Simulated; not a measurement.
{"formula": "Cr3(P2O7)2", "space_group": "P2_1/c", "property": "band gap", "method": {"name": "HSE06, without phonons or spin–orbit coupling", "program": "dft", "known_error": "In our tests on 44 magnetic insulators of 3d metals, HSE06 missed the measured gap, mostly an edge of absorption, by 0.7 eV on average, and was usually too wide."}, "notes": ["HSE06 can hold up moments and open a false gap in a compound that is really a metal, as many with one d electron or a mixed valence are.", "The remaining notes are on the crystal's structure and ground state.", "r²SCAN+U can choose the wrong magnetic order, or give one to a crystal that really has none."], "caution": "The crystal's structure or ground state is in some doubt; see the notes after the results.", "structure": {"cell": {"a": 7.253, "b": 7.898, "c": 9.309, "beta": 110.87}, "sites": [["Cr", "2a", 0, 0, 0], ["Cr", "4e", 0.1948, 0.1334, 0.5283], ["P", "4e", 0.1099, 0.709, 0.8039], ["P", "4e", 0.3992, 0.038, 0.2925], ["O", "4e", 0.0021, 0.2057, 0.8728], ["O", "4e", 0.0284, 0.5797, 0.8893], ["O", "4e", 0.1236, 0.6188, 0.3732], ["O", "4e", 0.2642, 0.0965, 0.1298], ["O", "4e", 0.3216, 0.6483, 0.8162], ["O", "4e", 0.3696, 0.1538, 0.411], ["O", "4e", 0.3891, 0.5074, 0.19]], "relaxed_in": "r²SCAN+U (U = 1 eV on Cr)", "starting_structure": "a calculated one from the Materials Project"}, "values": {"band_gap_eV": 0.46, "gap_type": "direct", "valence_top_at": "Γ", "conduction_bottom_at": "Γ", "least_direct_gap_eV": 0.46, "sizes_of_the_largest_moments_within_atomic_spheres_μB": {"Cr": 2.81}}, "ground_state": {"method": "r²SCAN+U", "program": "dft", "energy_above_hull_meV_per_atom": 46, "band_gap_eV": 0.0, "magnetic_order": "ferromagnetic", "kind_of_order_is_decided_in_this_method": false}, "notes_on_the_results": {"notes": ["Both edges belong to the majority spin.", "The remaining notes are on the crystal's structure and ground state.", "Another structure of this formula, one from the Materials Project in space group P-1, lies 40 meV per atom below the crystal.", "The magnetic order is undecided, since the lowest states are too close to rank with confidence.", "The ground state's Fermi level lies about 0.2 eV above a gap of about 1.7 eV, with 2 electrons between them for every 42 atoms, and about 0.2 eV below a gap of about 0.6 eV, with 2 holes between them for every 42 atoms. A functional without exact exchange, or a high symmetry, can spread out a carrier that the real crystal traps.", "The crystal comes out as a metal with its U, which suits insulators: a U favours moments, and an order of charges or orbitals that would open a gap can be missed."]}, "run_times": {"this_property": ["HSE06 single point with band energies, 3 runs (42 atoms, 30 k-points, spin-polarised): from 90 s (bands at 7 k-points) to 2.1 min (bands at 5 k-points) on 32 vCPUs (Intel Xeon), summing to 5.3 min.", "PBEsol+U single point, 2 runs (42 atoms, 6 k-points, spin-polarised): 28 to 31 s each on 4 vCPUs (Intel Xeon).", "PBEsol+U search for the lowest filling of the orbitals (42 atoms, 6 k-points, spin-polarised, light settings): 7.9 min on 4 vCPUs (Intel Xeon).", "Together these used 3.4 vCPU-hours."]}}